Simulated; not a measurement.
{"formula": "Cu3Ga3Te4Se2", "space_group": "C2", "property": "pair of antisites", "of": {"defect": "Cu and Ga on each other's sites", "charge": 0}, "method": {"name": "r²SCAN+rVV10 supercell, relaxed in a fixed cell", "program": "dft", "known_error": "It wasn't checked against measurement; in our tests larger cells changed it by up to 0.52 eV, and may change it by more where the two atoms aren't neighbours or leave their sites."}, "notes": ["Two nearby atoms of unlike elements, from among Cu, Ga and Te, were exchanged in a supercell of 96 atoms that repeats every 11.7 Å, and all atoms were relaxed in the fixed cell.", "Only the neutral defect was calculated, though in a crystal with a gap a charged one may cost less.", "An element's sites are numbered in the order in which the structure lists them.", "The values leave out spin–orbit coupling.", "The remaining notes are on the crystal's structure and ground state.", "r²SCAN+rVV10 puts Cu's and Ag's filled d levels too high, so such a compound's gap is typically 0.6 to 1.1 eV too narrow, and can close.", "With spin–orbit coupling a gap in r²SCAN+rVV10 is usually too narrow, so it needn't be nearer the real one than the gap without."], "caution": "The crystal's structure or ground state is in some doubt; see the notes after the results.", "values": {"energy_to_exchange_two_nearby_atoms_eV": 0.82}, "structure": {"cell": {"a": 35.382, "b": 5.875, "c": 5.86, "beta": 99.27}, "sites": [["Cu", "4c", 0.0363, 0, 0.2854], ["Cu", "4c", 0.1253, 0.5145, 0.3844], ["Cu", "4c", 0.2057, 0.5201, 0.9399], ["Ga", "4c", 0.0385, 0.498, 0.7887], ["Ga", "4c", 0.1246, 0.9961, 0.865], ["Ga", "4c", 0.2066, 0.9907, 0.4686], ["Te", "4c", 0.0812, 0.2501, 0.5629], ["Te", "4c", 0.0811, 0.7529, 0.0913], ["Te", "4c", 0.1663, 0.2633, 0.1652], ["Te", "4c", 0.2499, 0.2538, 0.7637], ["Se", "2a", 0, 0.2501, 0], ["Se", "2b", 0, 0.7478, 0.5], ["Se", "4c", 0.1649, 0.7494, 0.6637]], "relaxed_in": "r²SCAN+rVV10", "starting_structure": "a calculated one from the Materials Project"}, "ground_state": {"method": "r²SCAN+rVV10", "program": "dft", "energy_above_hull_meV_per_atom": 17, "magnetic_order": "none"}, "notes_on_the_results": {"notes": ["The cheapest pair that stays exchanged is Cu3–Ga3 (4.15 Å), whose exchange takes 0.82 eV.", "The mean distance to the atoms that were nearest to each site goes from 2.51 to 2.60 Å with Ga on Cu3's site (3 Te and 1 Se, which end at 2.49 to 2.67 Å) and from 2.58 to 2.50 Å with Cu on Ga3's site (3 Te and 1 Se, which end at 2.38 to 2.55 Å).", "The crystal's gap in r²SCAN+rVV10 is 0.65 eV, and the swap leaves no level deep in it, and no free electrons or holes.", "A learned potential (PET-OMat) gave DFT its first guesses, and found no other low minimum by pushing the atoms around this pair, leaving aside any in which it goes back. Also relaxed: Cu3–Ga3 (4.16 Å), 0.01 eV higher; Cu2–Ga2 (4.15 Å), 0.01 eV higher; Cu3–Ga3 (3.91 Å), 0.02 eV higher; Cu3–Ga3 (4.39 Å), 0.02 eV higher; Cu2–Ga2 (4.30 Å), 0.02 eV higher; Cu1–Ga1 (4.15 Å), 0.03 eV higher; Cu1–Ga2 (4.23 Å), 0.03 eV higher; Cu1–Ga2 (4.28 Å), 0.04 eV higher; Cu2–Ga2 (3.99 Å), 0.04 eV higher; Cu3–Ga3 (4.27 Å), 0.04 eV higher; Cu3–Ga3 (4.22 Å), 0.05 eV higher; Cu1–Ga1 (4.14 Å), 0.05 eV higher; and 37 more. Cu1–Te2 (2.55 Å), Cu2–Te1 (2.54 Å), Cu3–Te4 (2.54 Å), Cu2–Te3 (2.55 Å), Ga3–Te4 (2.61 Å), Ga2–Te2 (2.61 Å), Cu2–Te1 (5.06 Å), Cu2–Te3 (4.80 Å) and Cu3–Te3 (4.77 Å) don't count, since on relaxing one of the two atoms goes back to its own site, or to another site of its element, or a like atom takes the site that it left. Further pairs were relaxed only with that potential, which puts Cu3–Te4 (5.08 Å), Ga2–Te1 (4.88 Å), Cu3–Te3 (4.83 Å) and 19 more higher, though it can misrank them, but can't rule out Ga2–Te3 (4.84 Å), Ga3–Te4 (4.82 Å) and Cu2–Te1 (4.77 Å).", "The remaining notes are on the crystal's structure and ground state.", "The ground state's band edges weren't searched for again with spin–orbit coupling, so its gap with that may be too wide."]}, "run_times": {"this_property": ["The learned potential PET-OMat, relaxations of a supercell with an antisite pair, 2 runs (96 atoms): 2.5 min (51 defect positions) and 4.1 min (30 defect positions) on 16 vCPUs (AMD EPYC).", "r²SCAN+rVV10 relaxation in a fixed cell, 66 runs (96 atoms, 6 k-points): from 83 s (4 steps) to 12 min (35 steps) on 16 vCPUs (AMD EPYC), summing to 4.6 h.", "r²SCAN+rVV10 single point, 144 runs (96 atoms): from 98 s to 5.8 min (both of those: 6 k-points, spin-polarised) on 16 vCPUs, summing to 7.2 h.", "r²SCAN+rVV10 single point, 2 runs (24 atoms): 73 s (24 k-points) and 3.8 min (72 k-points) on 4 vCPUs (Intel Xeon).", "Together these used 191 vCPU-hours.", "Its runs, timed or not, include those on the perfect crystal."]}}